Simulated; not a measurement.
{"material": "amorphous Ge₃₂As₁₃Se₅₅", "family": "infrared chalcogenide glasses", "design": {"base": "Se", "second": "Ge", "second_percent": 32, "third": "As", "third_percent": 13, "fourth": null, "fourth_percent": 0}, "nominal_atomic_percent": {"As": 13.0, "Ge": 32.0, "Se": 55.0}, "method": "One cell of this glass, which learned potentials quenched from the melt and DFT then relaxed. One cell's values scatter about the glass's. The melts were cooled under a load, which was chosen to bring six trial glasses near their measured densities. So fast a quench leaves more disorder than a real glass has, and the composition may really crystallise or unmix. VASP then calculated the cells in r²SCAN+rVV10 at one k-point, without spin. A cell counts as relaxed if no force is over 0.15 eV/Å. A learned potential proposes how the ions follow a strain or a field, and directions in which it slides are pinned. That can leave one cell's modulus a fifth too high. The moduli are Voigt's averages, an upper bound. Neighbours are counted within 0.4 Å of the sum of their covalent radii but not across four-membered rings, and their means are over the atoms. The mean bond length averages each kind of bond's median. The formation energy is from the elements' crystals and molecules, whose runs had their own cutoff and k-meshes, with no correction. The electrons' responses are plain r²SCAN's. The spectrum is of independent electrons on a finer mesh, with the empty bands raised by HSE06's shift. Tauc's line is fitted where α is 100,000 to 400,000 per cm. The index is at 1550 nm, from that spectrum alone. The index leaves out the defects' absorption, below the Tauc gap or under 0.25 eV in r²SCAN. A nearly gapless cell's index can be a fifth from the others'.", "check_against_measurements": {"summary": "Against measurements on chalcogenide films and glasses, this method's mean error, and its root-mean-square error in a change, were: density 3% low and 4% (32 cases, and 1 with no value); Young's modulus 14% low and 20% (32 cases); index 7% high and 11% (18 cases); dielectric constant κ 4% high and 24% (8 cases, and 2 with no value); Tauc gap 22% low and 29% (27 cases). Over amorphous materials of all sorts, they were 1% high and 2% for 50 bond lengths, and 1% high and 13% for 53 coordination numbers. Between like materials the Tauc gap did no better than predicting no change. There were too few cases to judge dielectric constant κ. No formation energy or thermal conductivity was compared.", "properties": {"density": {"bar": "met", "least_change_taken_as_resolved": "10%"}, "Young's modulus": {"bar": "missed, with an error in a change of 20%, against a bar of 13% and 44% for predicting no change", "least_change_taken_as_resolved": "22%"}, "refractive index": {"bar": "missed, with an error in a change of 11%, against a bar of 3.5% and 22% for predicting no change", "least_change_taken_as_resolved": "13%"}, "mean bond length": {"bar": "missed, with an error in a change of 2.7% among films, against a bar of 2% and 22% for predicting no change", "least_change_taken_as_resolved": "4%"}, "mean coordination number": {"bar": "missed, with an error in a change of 13% (15% among films), against a bar of 10% and 69% for predicting no change", "least_change_taken_as_resolved": "17%"}}, "failed": {"Tauc gap, between like materials": "an error in a change of 29%, against a bar of 9% and 24% for predicting no change"}}, "atoms_in_the_cell": {"As": 14, "Ge": 32, "Se": 56}, "density_g_per_cm3": 4.443, "youngs_modulus_gpa": 21.104, "mean_coordination": 2.765, "mean_bond_length_angstrom": 2.409, "formation_energy_ev_per_atom": -0.136, "static_dielectric_constant": 11.044, "refractive_index": 2.84, "tauc_gap_ev": 1.269, "bulk_modulus_gpa": 15.626, "shear_modulus_gpa": 8.277, "electronic_dielectric_constant": 7.664, "hse06_gap_between_levels_at_gamma_ev": 1.129, "failures": [], "structure_from_the_learned_potential": {"cubic_cell_side_angstrom": 14.228, "positions_angstrom": {"As": [[12.708, 9.861, 2.258], [14.106, 8.214, 3.571], [0.552, 4.263, 10.172], [10.079, 11.37, 0.068], [4.96, 10.826, 11.486], [4.08, 5.456, 7.296], [10.634, 9.635, 3.563], [14.139, 7.802, 9.454], [7.026, 5.086, 11.126], [2.953, 6.699, 5.377], [1.249, 0.801, 2.151], [8.857, 10.405, 2.022], [3.542, 3.197, 11.321], [1.604, 9.591, 9.1]], "Ge": [[0.421, 12.71, 1.759], [12.202, 6.745, 4.177], [2.485, 6.43, 12.713], [11.489, 0.421, 6.95], [9.268, 12.566, 8.886], [8.18, 8.519, 12.645], [11.6, 3.104, 4.574], [8.864, 1.552, 4.495], [3.111, 8.995, 11.052], [6.295, 5.219, 6.303], [8.526, 1.904, 1.019], [9.322, 5.436, 14.169], [7.546, 12.442, 4.8], [3.835, 12.051, 0.478], [6.795, 10.511, 13.205], [4.812, 6.637, 3.76], [6.327, 12.045, 9.787], [11.623, 0.504, 10.838], [3.161, 3.43, 6.193], [5.679, 4.009, 9.238], [3.931, 5.297, 0.22], [13.022, 8.483, 7.322], [4.303, 11.738, 6.434], [2.243, 0.54, 5.744], [10.766, 5.535, 11.324], [13.201, 0.534, 13.441], [6.59, 8.964, 5.93], [4.189, 1.702, 0.293], [5.402, 4.248, 12.767], [10.893, 3.774, 8.065], [7.521, 7.564, 10.378], [12.772, 11.777, 9.03]], "Se": [[8.321, 10.591, 6.051], [1.936, 1.954, 7.648], [8.161, 12.448, 13.309], [2.134, 11.072, 1.816], [10.877, 0.954, 13.041], [11.169, 12.358, 10.76], [4.558, 14.027, 1.625], [2.623, 1.508, 12.758], [9.107, 4.156, 1.83], [10.377, 9.429, 12.956], [7.239, 3.418, 7.522], [9.868, 6.964, 9.72], [12.272, 3.967, 10.302], [0.902, 5.875, 8.45], [9.437, 3.76, 5.285], [13.111, 11.93, 3.39], [13.951, 0.853, 11.166], [5.115, 1.86, 10.147], [0.371, 9.191, 5.677], [8.019, 10.449, 9.505], [3.374, 3.494, 1.655], [11.65, 6.711, 6.506], [6.163, 4.711, 3.996], [11.502, 6.124, 13.496], [8.986, 3.984, 12.125], [4.187, 1.64, 4.941], [1.99, 8.746, 13.141], [6.166, 8.595, 3.673], [12.763, 2.723, 6.674], [3.487, 12.44, 12.357], [0.384, 5.401, 12.253], [5.067, 13.18, 8.106], [0.325, 1.016, 4.357], [2.056, 12.385, 5.973], [13.832, 12.517, 13.769], [7.099, 1.565, 2.986], [7.657, 7.105, 6.929], [13.542, 13.719, 7.958], [7.67, 13.933, 10.234], [0.228, 10.965, 10.498], [5.44, 10.391, 0.909], [10.993, 1.054, 3.501], [12.797, 4.611, 3.246], [8.701, 12.688, 2.759], [11.48, 10.285, 7.724], [5.252, 12.22, 4.319], [1.814, 4.709, 4.682], [7.654, 7.054, 0.254], [13.705, 1.979, 1.016], [6.364, 2.197, 13.607], [10.232, 7.325, 3.015], [8.061, 0.098, 6.2], [4.557, 9.459, 7.126], [4.024, 7.188, 1.576], [10.281, 1.414, 9.059], [3.932, 6.749, 10.794]]}}, "structure_relaxed_by_dft": {"cubic_cell_side_angstrom": 14.282, "positions_angstrom": {"As": [[12.95, 9.873, 2.317], [14.253, 8.188, 3.728], [0.406, 4.065, 10.118], [10.219, 11.444, 0.101], [5.095, 10.817, 11.357], [4.06, 5.556, 7.396], [10.826, 9.737, 3.572], [13.943, 7.781, 9.715], [6.885, 5.213, 11.155], [2.999, 6.797, 5.427], [1.352, 0.787, 2.109], [8.988, 10.456, 2.044], [3.455, 3.117, 11.311], [1.523, 9.373, 9.522]], "Ge": [[0.562, 12.73, 1.69], [12.312, 6.736, 4.223], [1.986, 6.148, 12.963], [11.557, 0.338, 6.918], [9.416, 12.658, 8.89], [8.313, 8.705, 12.652], [11.656, 3.109, 4.539], [8.931, 1.539, 4.385], [2.621, 9.09, 11.946], [6.289, 5.298, 6.401], [8.512, 2.141, 0.887], [9.282, 5.567, 14.162], [7.622, 12.501, 4.759], [4.016, 12.137, 0.26], [6.939, 10.726, 13.021], [4.812, 6.669, 3.772], [6.499, 12.073, 9.81], [11.696, 0.553, 10.823], [3.16, 3.519, 6.26], [5.625, 3.98, 9.294], [3.639, 5.23, 0.331], [13.065, 8.431, 7.469], [4.438, 11.853, 6.448], [2.359, 0.571, 5.785], [10.719, 5.582, 11.272], [13.215, 0.558, 13.501], [6.599, 9.041, 5.883], [4.274, 1.724, 0.313], [5.155, 4.432, 12.765], [10.834, 3.757, 7.952], [7.532, 7.741, 10.441], [12.901, 11.824, 9.076]], "Se": [[8.41, 10.592, 5.912], [1.917, 1.993, 7.659], [8.428, 12.574, 13.256], [2.247, 11.062, 1.435], [10.921, 1.087, 13.015], [11.251, 12.449, 10.771], [4.552, 14.064, 1.614], [2.655, 1.466, 12.884], [9.008, 4.361, 1.825], [10.542, 9.479, 13.069], [7.296, 3.522, 7.625], [9.789, 6.964, 9.65], [12.147, 3.966, 10.201], [0.848, 5.93, 8.734], [9.47, 3.758, 5.209], [13.504, 11.9, 3.472], [14.026, 0.855, 11.236], [5.102, 1.808, 10.179], [0.43, 9.121, 5.881], [8.209, 10.485, 9.406], [3.53, 3.401, 1.839], [11.692, 6.688, 6.53], [6.176, 4.735, 4.097], [11.495, 6.14, 13.429], [8.906, 4.111, 12.126], [4.314, 1.729, 5.079], [0.816, 8.097, 13.432], [6.174, 8.625, 3.624], [12.791, 2.703, 6.641], [3.91, 12.716, 12.232], [0.343, 4.493, 12.453], [5.457, 13.272, 7.999], [0.457, 0.996, 4.343], [2.175, 12.478, 6.041], [13.774, 12.58, 13.853], [7.173, 1.539, 2.87], [7.643, 7.206, 6.963], [13.636, 13.788, 7.991], [7.813, 13.992, 10.253], [0.248, 11.085, 10.606], [5.649, 10.499, 0.722], [11.089, 1.07, 3.436], [12.846, 4.623, 3.198], [8.817, 12.749, 2.738], [11.585, 10.318, 7.787], [5.322, 12.287, 4.29], [1.832, 4.799, 4.737], [7.678, 7.242, 0.193], [13.774, 1.943, 1.055], [6.324, 2.386, 13.571], [10.411, 7.429, 2.985], [8.119, 0.142, 6.127], [4.629, 9.577, 7.147], [3.906, 7.168, 1.62], [10.311, 1.381, 9.016], [3.557, 6.785, 11.312]]}}, "run_times": ["melt and quench on a learned NEP in LAMMPS, and an anneal on PET-MAD-S 1.6, 6 runs (96 to 102 atoms): 1,126 to 1,369 s each on 4 vCPUs (AMD EPYC).", "r²SCAN+rVV10 relaxation in VASP, 6 runs (96 to 102 atoms): 844 to 1,721 s each on 16 vCPUs (AMD EPYC, Intel Xeon).", "r²SCAN response to a field in VASP, 4 runs (96 to 102 atoms): 1,844 to 3,014 s each on 16 vCPUs (AMD EPYC, Intel Xeon).", "r²SCAN+rVV10 force constants in VASP, 4 runs (96 to 102 atoms): 471 to 736 s each on 16 vCPUs (AMD EPYC, Intel Xeon).", "r²SCAN+rVV10 elastic constants in VASP, 6 runs (96 to 102 atoms): 709 to 1,121 s each on 16 vCPUs (AMD EPYC, Intel Xeon).", "HSE06 levels in VASP, 4 runs (96 to 102 atoms): 164 to 287 s each on 16 vCPUs (AMD EPYC, Intel Xeon).", "r²SCAN optical spectrum in VASP, 4 runs (96 to 102 atoms): 317 to 739 s each on 16 vCPUs (AMD EPYC, Intel Xeon)."]}